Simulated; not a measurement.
{"material": "amorphous SiO₂/largely crystalline HfO₂ with an oxide layer of 75% Sn and 25% Na", "family": "dipole layers between amorphous silica and largely crystalline hafnia", "design": {"dopant": "Na", "codopant": "Sn", "share": 75}, "added_cations_1e14_per_cm2": {"Na": 1.81, "Sn": 5.44}, "method": "Learned potentials made this structure. NEP89 quenched the two films, and PET-MAD relaxed them, and then, with every mass set to 25 u, melted the middle of the stack at 5000 K, held it at 3200 K for 4.5 ps, cooled it to 1400 K in 9 ps and then to 100 K, and relaxed it. r²SCAN at 500 eV (PAW, Γ point, dipole correction) then relaxed it for up to 12 steps, towards 0.12 eV/Å. Atoms tagged 0 stayed where the potentials put them, and those tagged 2 moved as one body. The undoped stacks' and crystalline oxides' values were calculated beforehand in the DFT code, with the same PAW files. A threshold shift is the vacuum step of a blank, which is the same stack with a layer of HfO₂, less this stack's.", "check_against_measurements": "This method missed its check: for six elements, differences between mean shifts were 0.32 V off, where 0.25 was allowed and predicting no change gives 0.44. That supports a large change's direction, and not its size. The other quantities are unchecked. No measured shift was compared for Na. No measured shift was compared for Sn.", "limits": "There is no silicon channel, gate metal or fixed charge, and the layer was put at the interface by hand. The potentials have no explicit long-range electrostatics. PET-MAD's energies favour large dipoles more than r²SCAN's do, so it probably exaggerates differences between layers. The slab's free faces can set its gap. The melt's height is fixed by an assumed volume for each oxide, which the added thickness mostly repeats.", "note": "This is one small glass. Its step scatters from glass to glass by 0.6 to 1.2 V, depending on the layer, so only the mean of many is a prediction. A state's shares are as the DFT code divides it among the atoms, and another division would give other shares.", "zero_of_the_shifts": "The blank only adds HfO₂ to HfO₂, which should shift nothing, yet its vacuum step lies 0.26 ± 0.05 V from that of the stack with no layer, for an unknown cause. So the zero of these shifts is unsure by about that much, and those from the blank were mostly more negative than the measured ones.", "threshold_shift_of_all_cells_V": {"mean": -0.454, "standard_error": 0.077, "cells": 123, "mean_from_the_stack_with_no_layer": -0.196}, "r2SCAN": {"vacuum_step_hafnia_less_silica_eV": 0.205, "slab_gap_eV": 2.374, "highest_filled_state_shares": {"O": 0.94, "Si": 0.0, "Hf": 0.06, "Na": 0.0, "Sn": 0.0}, "lowest_empty_state_shares": {"O": 0.59, "Si": 0.02, "Hf": 0.04, "Na": 0.02, "Sn": 0.32}, "threshold_shift_V": -2.046, "largest_force_left_eV_per_angstrom": 0.102, "dopants": {"Na": {"effective_coordination_number": 3.44, "oxygen_bond_angstrom": 2.385, "share_of_its_oxygens_on_Si": 0.38, "share_of_its_oxygens_on_Hf": 0.5}, "Sn": {"effective_coordination_number": 4.82, "oxygen_bond_angstrom": 2.02, "share_of_its_oxygens_on_Si": 0.22, "share_of_its_oxygens_on_Hf": 0.74}}, "Si_O_Si_bridges": 45, "oxygens_on_one_Si": 6, "O_O_bonds": 0}, "structure_from_the_learned_potentials": {"cell_angstrom": [10.5, 10.5, 29.0], "elements": "O Si O Si O O Si Si O Si O Si O O O O Si O O O O Si Si O O O Si O O O O O Si O O O O Si O O O O Si O O Si Si Si O O O Si O O Si O O O O O O Si Si O O O O O Si Si Si Si O Hf O O Hf O O O Hf Hf O O O Hf O Hf O Hf O O Hf O O O O Hf O O O O O Hf Hf O O Hf Hf O O Hf Hf O Hf O O Hf O O O O O O O O Hf O Hf O Hf O O O O O O Hf O O O Hf Hf Hf O Na O O Sn O Na Sn O O O O O O O Sn O Sn Sn Sn O", "tags": "001110000111110001010111100110010101011101101011111100110110000000000011112222222112121111212222121111112121222222222121111222211122121211112111111111111111111111111", "positions_angstrom": [[10.264, 2.8, 5.429], [2.263, 7.018, 6.973], [4.364, 5.451, 12.229], [8.433, 9.74, 11.326], [4.348, 7.283, 10.373], [3.798, 2.827, 8.218], [10.419, 5.594, 7.468], [8.931, 3.667, 5.937], [3.517, 6.931, 5.97], [4.891, 6.942, 11.851], [5.358, 1.716, 10.022], [3.842, 2.248, 9.705], [7.653, 4.784, 12.331], [4.876, 9.828, 10.861], [2.628, 7.058, 8.554], [5.298, 7.05, 7.794], [6.586, 6.3, 8.386], [8.2, 8.801, 12.623], [7.691, 7.498, 8.451], [8.858, 6.424, 10.592], [1.378, 5.684, 6.79], [1.161, 3.164, 13.58], [4.566, 9.701, 12.441], [9.394, 2.433, 10.001], [0.74, 0.657, 10.873], [4.754, 1.205, 6.277], [3.985, 2.627, 6.614], [7.281, 10.321, 10.362], [0.953, 3.977, 14.954], [5.816, 10.239, 8.247], [1.142, 0.468, 6.059], [4.354, 8.127, 12.796], [9.658, 3.0, 8.499], [1.837, 1.729, 13.912], [2.437, 2.69, 6.065], [5.421, 1.58, 15.751], [10.167, 6.987, 8.245], [7.436, 5.855, 11.142], [3.396, 3.505, 10.635], [5.789, 10.212, 13.383], [7.506, 3.908, 5.151], [2.114, 8.814, 10.501], [5.815, 0.152, 9.833], [3.308, 9.922, 7.369], [2.168, 4.178, 12.795], [5.055, 7.336, 6.207], [1.722, 10.32, 9.901], [9.064, 7.498, 9.353], [6.552, 5.506, 9.82], [9.011, 0.646, 11.947], [9.346, 8.873, 10.207], [3.017, 4.769, 11.584], [1.452, 8.335, 6.465], [1.031, 9.946, 8.465], [2.76, 7.358, 10.095], [2.929, 0.903, 9.744], [5.306, 8.948, 5.983], [2.178, 6.044, 10.926], [6.502, 6.984, 11.877], [5.923, 6.235, 5.341], [10.247, 4.506, 8.651], [1.723, 9.815, 7.044], [6.281, 4.722, 5.912], [6.855, 5.044, 7.402], [4.933, 3.802, 5.984], [8.547, 2.899, 7.32], [9.44, 5.187, 6.247], [0.447, 2.175, 7.914], [0.943, 2.064, 6.344], [4.836, 10.209, 6.941], [2.24, 0.193, 13.985], [10.068, 1.694, 11.308], [3.196, 10.263, 15.242], [2.521, 8.825, 19.157], [0.621, 6.265, 23.785], [0.616, 8.706, 23.847], [9.371, 2.318, 23.424], [2.367, 6.314, 21.827], [4.116, 6.263, 23.784], [2.368, 1.066, 21.843], [2.367, 7.56, 23.416], [5.695, 6.378, 19.688], [6.016, 9.114, 16.328], [9.367, 9.039, 22.034], [6.814, 8.046, 19.474], [5.87, 2.318, 23.424], [5.833, 0.352, 18.352], [5.373, 3.463, 16.384], [8.433, 2.65, 19.598], [9.209, 4.504, 19.532], [5.864, 6.318, 21.826], [3.668, 10.21, 20.145], [0.62, 4.901, 22.309], [2.368, 3.784, 22.027], [7.619, 8.706, 23.849], [0.618, 3.463, 23.843], [6.092, 3.166, 18.167], [9.368, 7.562, 23.417], [7.712, 0.089, 20.099], [0.597, 4.837, 20.194], [3.89, 7.493, 19.674], [9.123, 5.183, 17.715], [1.535, 4.522, 17.664], [9.643, 0.996, 19.712], [4.118, 10.153, 22.325], [1.258, 7.356, 19.242], [9.371, 6.314, 21.83], [2.529, 5.23, 15.901], [7.619, 10.154, 22.327], [5.87, 3.789, 22.03], [7.619, 1.021, 23.802], [2.369, 2.316, 23.425], [0.618, 10.153, 22.326], [9.372, 3.784, 22.025], [7.622, 4.9, 22.306], [0.622, 1.019, 23.801], [4.116, 8.705, 23.845], [7.333, 9.425, 18.309], [4.119, 1.019, 23.8], [3.278, 3.284, 16.246], [4.137, 5.037, 20.176], [4.316, 2.343, 20.0], [0.808, 10.312, 20.151], [5.869, 9.043, 22.037], [7.622, 3.463, 23.84], [5.869, 1.07, 21.843], [5.867, 7.561, 23.416], [2.906, 1.051, 17.799], [4.916, 7.083, 16.42], [3.3, 6.192, 17.505], [4.118, 4.9, 22.308], [2.367, 9.039, 22.034], [7.484, 5.188, 20.198], [9.369, 1.065, 21.844], [6.332, 7.145, 14.684], [7.616, 6.266, 23.78], [8.738, 8.385, 16.984], [2.647, 1.412, 19.852], [0.785, 2.172, 19.031], [6.031, 6.163, 17.706], [4.118, 3.462, 23.841], [9.924, 10.282, 16.289], [6.209, 1.885, 19.654], [2.362, 5.734, 19.367], [8.98, 0.25, 17.963], [10.218, 7.682, 13.118], [3.142, 10.438, 12.666], [4.66, 5.216, 15.508], [7.296, 5.434, 14.196], [3.238, 7.159, 15.059], [7.156, 1.67, 14.156], [7.059, 9.02, 14.406], [8.384, 10.326, 14.994], [0.973, 9.343, 17.232], [1.011, 9.609, 14.319], [8.958, 6.381, 14.671], [6.965, 3.775, 15.098], [0.904, 6.795, 15.898], [3.635, 8.816, 17.325], [1.564, 2.582, 17.114], [0.23, 1.531, 16.169], [9.56, 6.643, 16.565], [2.082, 8.512, 15.852], [4.521, 0.164, 16.785], [10.489, 2.769, 12.465]]}, "structure_after_r2SCAN": {"cell_angstrom": [10.5, 10.5, 29.0], "elements": "O Si O Si O O Si Si O Si O Si O O O O Si O O O O Si Si O O O Si O O O O O Si O O O O Si O O O O Si O O Si Si Si O O O Si O O Si O O O O O O Si Si O O O O O Si Si Si Si O Hf O O Hf O O O Hf Hf O O O Hf O Hf O Hf O O Hf O O O O Hf O O O O O Hf Hf O O Hf Hf O O Hf Hf O Hf O O Hf O O O O O O O O Hf O Hf O Hf O O O O O O Hf O O O Hf Hf Hf O Na O O Sn O Na Sn O O O O O O O Sn O Sn Sn Sn O", "tags": "001110000111110001010111100110010101011101101011111100110110000000000011112222222112121111212222121111112121222222222121111222211122121211112111111111111111111111111", "positions_angstrom": [[10.264, 2.8, 5.429], [2.263, 7.018, 6.973], [4.385, 5.414, 12.164], [8.447, 9.706, 11.321], [4.354, 7.248, 10.33], [3.798, 2.827, 8.218], [10.419, 5.594, 7.468], [8.931, 3.667, 5.937], [3.517, 6.931, 5.97], [4.897, 6.916, 11.809], [5.359, 1.703, 10.025], [3.843, 2.23, 9.705], [7.553, 4.692, 12.25], [4.89, 9.775, 10.797], [2.628, 7.058, 8.554], [5.298, 7.05, 7.794], [6.586, 6.3, 8.386], [8.232, 8.734, 12.589], [7.691, 7.498, 8.451], [8.847, 6.384, 10.576], [1.378, 5.684, 6.79], [1.132, 3.138, 13.5], [4.573, 9.664, 12.38], [9.36, 2.404, 9.97], [0.739, 0.655, 10.843], [4.754, 1.205, 6.277], [3.985, 2.627, 6.614], [7.304, 10.296, 10.345], [0.867, 3.877, 14.891], [5.816, 10.239, 8.247], [1.142, 0.468, 6.059], [4.325, 8.095, 12.726], [9.658, 3.0, 8.499], [1.891, 1.733, 13.736], [2.437, 2.69, 6.065], [5.339, 1.615, 15.672], [10.167, 6.987, 8.245], [7.413, 5.807, 11.113], [3.352, 3.462, 10.649], [5.802, 10.146, 13.307], [7.506, 3.908, 5.151], [2.112, 8.8, 10.488], [5.836, 0.142, 9.83], [3.308, 9.922, 7.369], [2.143, 4.236, 12.809], [5.055, 7.336, 6.207], [1.73, 10.309, 9.899], [9.061, 7.482, 9.355], [6.536, 5.481, 9.789], [9.019, 0.615, 11.925], [9.365, 8.847, 10.197], [3.012, 4.758, 11.573], [1.452, 8.335, 6.465], [1.031, 9.946, 8.465], [2.765, 7.351, 10.093], [2.937, 0.885, 9.719], [5.306, 8.948, 5.983], [2.176, 6.036, 10.913], [6.506, 6.97, 11.822], [5.923, 6.235, 5.341], [10.247, 4.506, 8.651], [1.723, 9.815, 7.044], [6.281, 4.722, 5.912], [6.855, 5.044, 7.402], [4.933, 3.802, 5.984], [8.547, 2.899, 7.32], [9.44, 5.187, 6.247], [0.447, 2.175, 7.914], [0.943, 2.064, 6.344], [4.836, 10.209, 6.941], [2.23, 0.183, 13.839], [10.048, 1.667, 11.269], [3.196, 10.213, 15.061], [2.455, 8.679, 18.938], [0.577, 6.04, 23.522], [0.572, 8.482, 23.584], [9.326, 2.094, 23.161], [2.322, 6.089, 21.563], [4.072, 6.039, 23.52], [2.324, 0.842, 21.579], [2.323, 7.335, 23.152], [5.633, 6.096, 19.44], [5.984, 9.07, 16.16], [9.323, 8.814, 21.77], [6.638, 7.774, 18.854], [5.826, 2.094, 23.161], [5.808, 0.237, 18.165], [5.328, 3.528, 16.34], [8.406, 2.454, 19.364], [9.174, 4.322, 19.296], [5.82, 6.093, 21.562], [3.622, 10.052, 19.884], [0.576, 4.677, 22.045], [2.324, 3.56, 21.764], [7.574, 8.482, 23.585], [0.574, 3.239, 23.58], [6.049, 3.022, 18.078], [9.323, 7.338, 23.154], [7.696, -0.17, 19.844], [0.553, 4.665, 19.954], [3.809, 7.297, 19.43], [9.063, 5.14, 17.53], [1.421, 4.502, 17.448], [9.615, 0.807, 19.464], [4.074, 9.928, 22.061], [1.152, 7.233, 19.023], [9.326, 6.09, 21.566], [2.488, 5.202, 15.651], [7.575, 9.93, 22.064], [5.825, 3.564, 21.766], [7.575, 0.797, 23.538], [2.324, 2.092, 23.162], [0.574, 9.929, 22.062], [9.328, 3.56, 21.762], [7.577, 4.676, 22.043], [0.577, 0.795, 23.538], [4.072, 8.48, 23.582], [7.288, 9.326, 18.005], [4.075, 0.794, 23.537], [3.244, 3.307, 16.15], [4.063, 4.833, 19.893], [4.272, 2.169, 19.84], [0.787, 10.138, 19.884], [5.825, 8.818, 21.774], [7.577, 3.239, 23.576], [5.824, 0.846, 21.579], [5.823, 7.336, 23.152], [2.846, 0.998, 17.577], [4.878, 7.001, 16.279], [3.176, 6.164, 17.244], [4.074, 4.676, 22.045], [2.323, 8.815, 21.77], [7.43, 4.991, 19.934], [9.325, 0.841, 21.58], [6.345, 7.095, 14.6], [7.572, 6.042, 23.516], [8.663, 8.268, 16.461], [2.607, 1.277, 19.631], [0.72, 2.066, 18.824], [5.775, 5.651, 17.426], [4.073, 3.237, 23.578], [9.95, 10.209, 16.004], [6.178, 1.726, 19.5], [2.273, 5.633, 19.158], [9.014, 0.038, 17.717], [10.163, 7.292, 12.918], [3.144, 10.411, 12.529], [4.616, 5.185, 15.2], [7.168, 5.33, 14.122], [3.266, 7.131, 14.868], [7.012, 1.642, 14.103], [7.101, 8.972, 14.364], [8.326, 10.416, 14.837], [0.935, 9.208, 17.025], [0.978, 9.635, 14.164], [8.942, 6.093, 14.456], [6.925, 3.689, 15.05], [0.869, 6.752, 15.533], [3.617, 8.756, 17.126], [1.51, 2.566, 16.946], [0.253, 1.447, 15.972], [9.57, 6.507, 16.296], [2.089, 8.46, 15.652], [4.479, 0.145, 16.626], [10.482, 2.781, 12.372]]}, "run_times": ["melt and quench of 2 cells with the learned potential PET-MAD, 64 runs (165 atoms): 2,116 to 9,102 s each on 4 vCPUs (AMD EPYC, Intel Xeon).", "r²SCAN relaxation, 128 runs (165 atoms): 138 to 1,027 s each on 16 vCPUs (AMD EPYC, Intel Xeon).", "HSE06 single point, 4 runs (165 atoms): 750 to 912 s each on 16 vCPUs (Intel Xeon)."]}